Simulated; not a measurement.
{"formula": "TmCr2Si2", "space_group": "I4/mmm", "property": "orbital make-up of the electronic states", "method": {"name": "r²SCAN, with Löwdin's projections of the states", "program": "our DFT code", "known_error": "In our tests on 61 crystals, our DFT code and VASP agreed within 0.05 eV on a centre and 1 point on a share nine times in ten, but another choice of orbitals often changes a share by 10 to 60% of itself, and typically moves a centre by 0.1 eV, or by 0.3 for an early metal's d and 0.7 for a metal's p."}, "notes": ["Our DFT code projects the states on free atoms' orbitals, made orthogonal by Löwdin's method, and our own script averages over energy, so counts and shares are approximate.", "A shell's centre is the mean energy of the middle 80% of its filled states, over all its element's atoms, and its marks are the means around their 10% and 90% points. Its count includes its share of the bonds, so a formally empty shell has one too.", "Energies are from the Fermi level, and states are counted down to −17 eV. A shell may have gaps between its marks, so its centre is a mean and needn't be a level. Weight in a distant band can pull a mark far out, and the centre too.", "Densities of states are of both spins, and are converged to about 5%, except beside narrow peaks and in dips. Those at the Fermi level are averaged over about 0.1 eV, so beside a steep edge they take in its tail.", "The rest of the states lies in shells that aren't named, such as most elements' outer s, or in no orbital, as between the atoms. Most metals' empty p shells aren't projected on, so their neighbours' counts and shares take in part of that weight.", "The d shell of Tm is wide enough to take in part of the neighbours' states, so its weight in the filled states and at the Fermi level can be too high.", "The remaining notes are on the crystal's structure and ground state.", "Tm is calculated as trivalent, with its 4f electrons held in the core, so their moment and levels are left out. Its PAW file is pslibrary's, regenerated with an added f projector that was set by agreement with VASP.", "r²SCAN can give a metal moments that are too large, or that the real one lacks, and can choose the wrong order.", "r²SCAN's large moments on Cr made several metals' volumes over 5% too large in our tests."], "structure": {"cell": {"a": 3.933, "c": 10.654}, "sites": [["Tm", "2a", 0, 0, 0], ["Cr", "4d", 0, 0.5, 0.25], ["Si", "4e", 0, 0, 0.3894]], "relaxed_in": "r²SCAN", "starting_structure": "a calculated one from the Materials Project"}, "values": {"filled_shells": {"Tm 5d": {"electrons_per_atom": 2.2, "centre_eV": -2.59, "lower_mark_eV": -7.8, "upper_mark_eV": -0.4}, "Cr 3d": {"electrons_per_atom": 5.1, "centre_eV": -2.02, "lower_mark_eV": -4.0, "upper_mark_eV": -0.7}, "Si 3p": {"electrons_per_atom": 3.1, "centre_eV": -3.17, "lower_mark_eV": -6.0, "upper_mark_eV": -1.0}}, "states_at_the_fermi_level_per_eV_per_atom": 0.43, "mean_states_per_eV_per_atom_in_ranges_from_the_fermi_level": {"−1.5 to 0 eV": 0.78, "−0.3 to 0 eV": 0.52, "0 to 0.3 eV": 0.26, "0 to 1.5 eV": 0.48}, "shares_at_the_fermi_level_percent": {"Cr 3d": 55, "Tm 5d": 19, "Si 3p": 18, "the rest": 9}, "states_at_the_fermi_level_per_eV_per_atom_of_its_element": {"Tm 5d": 0.4, "Cr 3d": 0.58, "Si 3p": 0.19}}, "ground_state": {"method": "r²SCAN", "program": "our DFT code", "energy_above_hull_meV_per_atom": 0, "magnetic_order_without_4f_moments": "antiferromagnetic"}, "notes_on_the_results": {"notes": ["Within 1.5 eV of the Fermi level the density of states, per eV and atom and averaged over about 0.1 eV, is highest (1.38) at −1.45 eV. It stays above half of that from −1.68 to −0.78 eV, which reaches beyond those 1.5 eV. Within 1.5 eV of the Fermi level it is lowest (0.17) at +0.45 eV."]}, "run_times": {"this_property": ["Our DFT code, r²SCAN single point with density of states (5 atoms, 10×10×10 k-mesh, 18×18×18 k-mesh for the density of states, spin-polarised): 30 s on 16 vCPUs (AMD EPYC)."]}}